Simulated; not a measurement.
{"material": "amorphous Sb₁₆Sn₉Se₇₅", "nominal_atomic_percent": {"Sb": 16.0, "Se": 75.0, "Sn": 9.0}, "how_its_cells_were_made": "A learned potential (a NEP) cooled 6 melts of about 100 atoms (starting temperature 1200 K) at 0.7 K/ps, under 0.3 GPa, and another, PET-MAD, annealed them. VASP, in r²SCAN+rVV10 without spin, then relaxed each glass's atoms and volume at 0 K. The melts were cooled under a load, which was chosen to bring six trial glasses near their measured densities. So fast a quench leaves more disorder than a real glass has, and the composition may really crystallise or unmix.", "cell": "Number 5 of 6. One cell's values scatter about the glass's.", "atoms_in_the_cell": {"Sb": 16, "Se": 75, "Sn": 9}, "structure": {"method": "A learned potential's quench, last relaxed in r²SCAN+rVV10 by our DFT code.", "cubic_cell_side_angstrom": 14.536, "positions_angstrom": {"Sb": [[7.69, 4.91, 5.01], [0.02, 2.04, 12.4], [5.32, 13.33, 7.55], [9.76, 13.35, 1.83], [4.18, 2.73, 13.48], [4.74, 7.71, 13.42], [1.64, 0.41, 0.92], [10.37, 13.24, 9.29], [3.02, 13.28, 11.82], [5.29, 2.41, 3.25], [11.27, 8.65, 5.31], [8.27, 1.06, 7.2], [11.47, 6.58, 8.88], [4.83, 7.54, 5.67], [4.71, 9.87, 9.63], [8.29, 4.58, 13.66]], "Se": [[5.65, 5.64, 12.12], [11.42, 9.71, 10.07], [7.0, 10.04, 0.43], [8.42, 13.18, 14.15], [3.73, 7.38, 9.33], [14.2, 5.63, 13.38], [9.19, 4.32, 11.18], [10.26, 6.07, 0.01], [1.94, 13.53, 6.15], [0.42, 14.1, 13.26], [2.78, 6.08, 14.34], [6.66, 7.7, 0.63], [12.84, 6.58, 11.69], [13.49, 8.18, 6.62], [5.67, 1.41, 7.96], [5.65, 4.2, 1.42], [10.54, 14.24, 5.26], [2.23, 0.15, 8.27], [2.31, 6.36, 10.96], [12.8, 3.92, 7.11], [4.18, 0.44, 0.23], [11.9, 13.53, 11.43], [13.01, 10.67, 3.66], [11.71, 3.96, 9.19], [12.81, 7.73, 1.86], [9.89, 7.0, 6.91], [5.99, 11.12, 2.17], [12.98, 4.09, 2.41], [6.43, 8.75, 8.0], [12.15, 13.07, 0.85], [11.43, 1.73, 4.37], [2.1, 5.55, 6.53], [9.24, 2.32, 0.18], [8.97, 3.37, 2.28], [0.59, 5.32, 9.7], [9.29, 1.09, 9.55], [11.09, 10.09, 13.9], [5.42, 13.92, 4.93], [2.59, 11.51, 3.2], [1.71, 12.79, 9.61], [6.1, 4.75, 8.65], [2.15, 3.68, 3.3], [3.26, 0.4, 4.84], [12.1, 2.14, 13.39], [7.28, 7.44, 4.75], [9.64, 10.87, 2.69], [7.72, 11.23, 3.93], [12.04, 6.06, 3.34], [10.9, 3.55, 5.72], [6.43, 9.26, 11.47], [10.78, 10.83, 6.61], [8.11, 4.25, 7.6], [1.84, 3.96, 8.26], [14.3, 14.19, 3.85], [4.08, 10.11, 5.84], [0.6, 7.84, 2.18], [3.79, 7.8, 3.21], [8.65, 11.78, 10.53], [12.96, 0.41, 2.04], [9.3, 6.62, 10.73], [0.68, 9.61, 9.66], [7.8, 1.7, 3.44], [7.86, 12.93, 7.21], [3.32, 10.74, 14.48], [1.53, 11.87, 1.13], [6.73, 1.99, 12.62], [1.86, 9.38, 6.3], [1.26, 2.93, 14.49], [5.53, 13.08, 10.68], [13.41, 10.33, 13.65], [13.82, 12.63, 7.6], [5.23, 4.17, 5.2], [2.44, 10.65, 12.3], [0.76, 4.94, 4.74], [3.12, 1.82, 11.08]], "Sn": [[12.2, 4.42, 14.51], [5.54, 1.09, 10.57], [10.12, 12.13, 12.58], [13.49, 9.06, 11.43], [13.07, 10.23, 8.16], [6.64, 6.94, 10.03], [0.86, 9.71, 3.94], [3.53, 5.54, 2.14], [12.65, 12.66, 5.32]]}}, "density": {"method": "The volume that VASP's r²SCAN+rVV10 gave after the learned potential's quench.", "known_error": "It was about 4% under the measured density in 32 chalcogenide glasses and films.", "g_per_cm3": 4.83}, "thermal_conductivity": {"method": "Calculated by the harmonic theory of Allen and Feldman, in r²SCAN+rVV10 without spin, by our plane-wave PAW DFT code. That relaxed the cell's atoms again at its volume, to 0.003 eV/Å, and found its force constants by perturbation theory, at 300 eV and Γ. They were interpolated to 4×4×4 wavevectors, with the long-ranged forces of the Born charges. A mode's diffusivity sums its couplings to the others by the heat flux, and we gave that sum's delta function a Gaussian's standard deviation of 0.34 meV, which is four spacings of the lower half of the modes. The modes have Bose–Einstein statistics, and the structure is frozen at every temperature. Anharmonicity, the long free paths of sound waves, any electrons' heat and a film's interfaces are left out.", "known_error": "It usually reads low, and it failed its check on changes. For about 35 chalcogenide glasses and films at room temperature, it gave a median of about 0.75 of the measured value, and 0.6 to 1.15 for eight in ten. Most bulk selenides read about 0.7, as did Ge₂Sb₂Te₅, the best-measured film, while one laboratory's films and two Te-rich glasses mostly read high. It followed the changes among bulk Ge–Ga–Se glasses, but among like tellurides it did worse than assuming none. Other temperatures are unchecked, and many such glasses soften or crystallise below 600 K.", "at_300_k_w_per_m_k": 0.137, "along_x_y_and_z_at_300_k_w_per_m_k": [0.131, 0.116, 0.165], "by_temperature_w_per_m_k": {"100 K": 0.125, "150 K": 0.132, "200 K": 0.135, "250 K": 0.136, "300 K": 0.137, "400 K": 0.138, "500 K": 0.138, "600 K": 0.139}}, "run_times": ["r²SCAN+rVV10 relaxation, perturbation theory with a field and Allen–Feldman sums in our DFT code (100 atoms): 1,172 s on 16 vCPUs (AMD EPYC)."]}